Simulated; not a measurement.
{"formula": "Li3La2AlSn4", "space_group": "P-4m2", "property": "Bader charges", "method": {"name": "r²SCAN, with Bader's analysis of the density", "program": "our DFT code", "known_error": "In our tests on over 100 crystals, our DFT code's and VASP's mean charges of an element differed by 0.01 e in the median, and by about 0.3 e at most, in perchlorates, where our DFT code's match a calculation with all the electrons."}, "notes": ["Sites are numbered by element in the order of the structure's list, and are given only where an element's atoms differ by 0.05 e or more.", "A Bader charge is not an oxidation state: in a salt it's usually smaller, and in an alloy it also counts how the atoms share the space.", "Our own script averages the atoms' charges, and gives any maximum of the density on a bond between two like atoms of a non-metal or metalloid to those atoms.", "Electrons between the atoms, as in an electride, count as an atom's unless the density has a maximum there.", "The values leave out spin–orbit coupling."], "structure": {"cell": {"a": 4.512, "c": 11.472}, "sites": [["Li", "1a", 0, 0, 0], ["Li", "2g", 0, 0.5, 0.3686], ["La", "2g", 0, 0.5, 0.7419], ["Al", "1b", 0.5, 0.5, 0], ["Sn", "1c", 0.5, 0.5, 0.5], ["Sn", "1d", 0, 0, 0.5], ["Sn", "2g", 0, 0.5, 0.1429]], "relaxed_in": "r²SCAN", "starting_structure": "a calculated one from the Alexandria database"}, "values": {"mean_charges_e": {"Li": 0.84, "La": 1.44, "Al": 0.97, "Sn": -1.59}, "charges_of_unlike_sites_e": {"Sn1": -1.15, "Sn2": -1.15, "Sn3": -2.03}, "mean_basin_volumes_Å3": {"Li": 3.5, "La": 25.7, "Al": 15.8, "Sn": 39.0}}, "ground_state": {"method": "r²SCAN", "program": "our DFT code", "energy_above_hull_meV_per_atom": 0, "magnetic_order": "none"}, "run_times": {"this_property": ["Our DFT code, r²SCAN single point with Bader charges (10 atoms, 384 k-points): 15 s on 4 vCPUs (AMD EPYC)."]}}